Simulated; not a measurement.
{"title": "A matched pair for the selective deposition of HfO₂: HfCl₄, with hexyne as the inhibitor, on Mo(110) and on SiO₂", "precursor": "HfCl₄ [hafnium tetrachloride]", "inhibitor": "hexyne [3-hexyne]", "co-reactant": "H₂O [water]", "series": ["Selective deposition: HfCl₄ [hafnium tetrachloride], after hexyne [3-hexyne], on two surfaces. The first is each member in turn, and the second is amorphous SiO₂ with 4.1 OH per nm²", "Selective deposition: each precursor, after hexyne [3-hexyne], on two surfaces. The first is bare Mo(110), and the second is amorphous SiO₂ with 4.1 OH per nm²", "Selective deposition: HfCl₄ [hafnium tetrachloride], after each inhibitor, on two surfaces. The first is bare Mo(110), and the second is amorphous SiO₂ with 4.1 OH per nm²"], "method": "Plane-wave PAW DFT, on periodic slabs. Learned potentials quenched any glass and proposed the poses and paths, and r²SCAN+rVV10 refined the lowest, so it gives the structures, bond lengths and charges. The other functionals' energies are single points on those structures, with hybrids only where the slab has a gap. A lower pose or path may exist, and only a few sorts of first reaction were searched. On a layer those were up to three sorts at what is left of the surface, and one attack on the inhibitor.", "known_errors": "Such calculations failed our test of whether they predict a measured selectivity. A kinetic rule, which we fixed beforehand, turned their energies into a call of growth on one surface, on the other, or with no selectivity. It was right for 22 of 50 published cases (44%), where always saying “no selectivity” is right for 25. Of the 25 selective cases it got 6 and had 3 backwards, and it called 9 of the other 25 selective. Where all the functionals agreed it was right for 19 of 38. On 24 further cases it got 11, as does that same guess. This tests the slabs, the energies and that rule together, and says nothing of any one energy's accuracy. The simpler comparisons of rates that are given here weren't tested themselves, and neither they nor the methods' agreement should be read as a forecast of whether or where a film grows. Each surface is one small, ideal patch, which is taken to stay as it is. A rate is that of the most reactive site that was found, however scarce, so a face with few such sites can seem as reactive as one with many. Steps, grain boundaries, dirt, later reactions, the precursor's decomposition in the gas and the growth of nuclei are left out, so a ratio of first steps' rates isn't a film's selectivity. This method's transition states missed our check against measurements: r²SCAN+rVV10 put 18 of 19, mostly of small molecules on silicon and metals, lower against the gas than experiments do, and was off by 0.38 eV on average (76% of their mean size, or 3.7 decades in a rate at 250 °C), and rev-vdW-DF2 by 0.30 eV (59%). A second check judged r²SCAN+rVV10's mean errors by pass marks that we fixed beforehand. Its measurements are mostly of small molecules, and its desorptions mostly of weakly bound ones, near 200 K. The 55 free-energy barriers to desorption from metals were 22% off, mostly too high, which passes, but is no better than guessing one value for all (rev-vdW-DF2 was 30% off, mostly too low, and misses). Without Au and Ag r²SCAN+rVV10's error is 32%, which would miss. The 31 on bare oxides and graphite were 18% off, which passes (rev-vdW-DF2 was 29% off, and misses). The 20 prefactors of desorption were 1.5 decades off, mostly too high, which only just passes, but is no better than guessing one value for all. The 16 free-energy barriers to a first reaction on metals were 26% off, mostly too low, which misses (rev-vdW-DF2 was 26% off, mostly too low, and misses). The 14 free-energy barriers to a layer's decomposition on metals were 51% off, mostly too high, which misses, and is no better than guessing one value for all (rev-vdW-DF2 was 50% off, and misses). The worst was four times too high, in a perfect layer that left its fragments no free site, and 3 more layers gave no value. The 10 chances that a precursor reacts at a collision were 4.2 decades off, too high in 8, which misses, and is no better than guessing one value for all (rev-vdW-DF2 was 4.0 decades off, too high in 8, and misses). About half of those references are our estimates from the dose that saturates a face, whereas the calculation is for its best site. The 12 chances that H₂ or CH₄ reacts at a collision with a metal were 1.6 decades off, too high in 12, which passes (rev-vdW-DF2 was 1.0 decades off, too high in 10, and passes). The 43 full layers' densities were 27% off, which misses. On metals the outcome was right for 42 of 43 molecules that react on heating, and 18 of 27 that leave whole, which misses. Another 5 of its slowest cases hadn't ended. No rate was checked for a precursor of Mo, Ru or Hf, on a native oxide, or for any precursor on a layer. The SiO₂ slab isn't in its lowest form. The values here count from the slab as it was prepared, unless they say otherwise.", "definitions": "Energies are electronic ones, in eV, with no zero-point term. A binding energy, a top and a reaction energy count from the surface and the molecule apart, and are negative where they lie lower. A reaction's top is its highest saddle, or what stands in for one, and its products may lie higher still. Its barrier is that top above the whole molecule's bound state, as it's given. No barrier was searched between that state and the gas or a path's start, so the desorption barrier is taken as the binding's size. A reaction's values are those of the site where its path was followed, and its product may lie lower at another. A table of the fastest reaction's rates takes each method's own fastest at each temperature. But on a layer each reaction's way in from the gas was followed too, and gives the top where it's the harder step. A layer's loss counts from the intact layer, with any co-reactant apart. It's that of one of the better-held molecules, so a weaker one may go sooner, and the last ones later. A method that has no value for it is given r²SCAN+rVV10's in the fates. Those and the uptakes are a freshly dosed layer's, before any co-reactant. A star marks what is bound to the surface, and ·H a molecule or ligand that has taken up a hydrogen.", "rates": {"about": "Rates are by transition-state theory, from each named method's energies on r²SCAN+rVV10's structures, with a value for each temperature. The spread is the range of the methods' logarithms. rev-vdW-DF2 and optB88-vdW are close kin, so their agreement shows little. Gases are ideal, with their translation, rigid rotation, symmetry number and spin. Calculated vibrations are r²SCAN+rVV10's harmonic ones, of the whole molecule and of the surface's light atoms that it engages. A small imaginary one counts as real, and any under 50 cm⁻¹ is raised to that. Vibrations from the clean face are r²SCAN+rVV10's harmonic ones for the same sort of state without the inhibitor, so they leave out any entropy that crowding takes. Estimated vibrations come from a rule of ours, which turns a gas's rigid motions into soft vibrations and is fitted to calculated ones, so their prefactors are only typical ones. On 919 calculated states, most of them outside that fit, it misses the free energy's thermal part by 12% on average (about 13-fold in a rate at 280 °C), and by far more with bulky ligands, so it's shifted to match a like calculated state where there is one. Every site is taken to cover 0.2 nm², to match the calculated one, to ignore its neighbours and to trap each molecule that strikes it while it's empty. Desorption follows from that by detailed balance. “At once” marks a constant over kT/h, about 10¹³ s⁻¹, where this theory fails and no spread is given. A reaction's rate is how fast an unreacted site is converted for good, if that were its only reaction. A product can fall back until its by-product leaves, or until a further step uses it up, which is assumed to take a second. Only the time that a site spends unreacted is counted, unless a reaction's note says otherwise, so a rate can exceed that step's. A layer's group that leaves as a molecule counts as lost only once it's in the gas. An H atom that splits off an arriving molecule on a metal is assumed not to return. The rate includes the wait for a molecule, so it can't exceed the collisions, and methods that all reach that limit may still differ on the barrier. Tunnelling, other conformers and a weakly bound molecule's free gliding are left out, so the spread isn't the whole error. These are single steps on an ideal face, and not rates of growth.", "celsius": [150, 250, 350], "pressures_Pa": {"precursor": 10, "inhibitor": 100, "co-reactant": 100}}, "surfaces": {"Mo(110)": {"is": "bare Mo(110)", "work_function_eV": {"r²SCAN+rVV10": 4.74}}, "SiO₂": {"is": "amorphous SiO₂ with 4.1 OH per nm²", "note": "This is one patch of 1.5 nm² of one glass, whose sites differ from each other and from other patches'. It has strained small rings, and hollows about 5 Å deep.", "slab's_band_edges_from_the_vacuum_eV": {"r²SCAN+rVV10": {"highest_filled": -8.15, "lowest_empty": -1.93}, "HSE06-D3(BJ)": {"highest_filled": -9.09, "lowest_empty": -1.75}}}}, "precursor_on_the_clean_surfaces": {"Mo(110)": {"cell": "1.12 nm², 64 atoms before the gas, 3×3 k-points and 510 eV", "whole_molecule": {"shortest_distances_Å": {"its Hf to the face's Mo": 2.73, "its Cl to the face's Mo": 2.55}, "its_most_stretched_bond": "Hf–Cl, by 17%", "bader_charge_of_the_bound_molecule_e": -1.01, "binding_energy_eV": {"r²SCAN+rVV10": -3.23, "rev-vdW-DF2": -2.88, "optB88-vdW": -2.82, "spread": "0.41 eV (13%)"}, "vibrations": "calculated", "desorption": {"log10_prefactor_per_second_at_250_C": 17.1, "log10_rate_constant_per_second": {"r²SCAN+rVV10": [-20.1, -13.0, -8.2], "rev-vdW-DF2": [-15.9, -9.6, -5.3], "optB88-vdW": [-15.2, -9.0, -4.9], "spread": [4.9, 4.0, 3.3]}}}, "fastest_reaction_by_r²SCAN+rVV10_at_250_C": {"equation": "HfCl₄ → HfCl₃* + Cl*", "doubts": ["Some of these results are doubtful; see the notes after them."], "sort": "scission of its Hf–Cl bond", "lengths_at_its_top_Å": {"Hf–Cl, parting": 3.17}, "bader_charge_of_the_gas's_atoms_at_its_end_e": -1.1, "reaction_energy_eV": {"r²SCAN+rVV10": -3.18, "rev-vdW-DF2": -2.85, "optB88-vdW": -2.76, "spread": "0.42 eV (13%)"}, "vibrations": "calculated and estimated", "log10_prefactor_per_second_at_250_C": 13.1, "notes_on_the_results": {"doubts": ["By r²SCAN+rVV10 at 250 °C its product mostly falls back, so its rate rests on the assumed further step, and would be higher if that is quicker, as when its parts move apart on the metal or one of them desorbs.", "Its product is only a shoulder just past the saddle, and no settled form of it was found.", "Its top has no imaginary vibration among the atoms that were moved, so it's very flat, or needs more of the face to move."]}}}, "SiO₂": {"cell": "1.45 nm², 101 atoms before the gas, 1×1 k-points and 540 eV", "whole_molecule": {"shortest_distances_Å": {"its Hf to the face's O": 2.32, "its Cl to the face's H": 2.36}, "its_most_stretched_bond": "Hf–Cl, by 6%", "bader_charge_of_the_bound_molecule_e": -0.04, "binding_energy_eV": {"r²SCAN+rVV10": -1.32, "rev-vdW-DF2": -1.03, "optB88-vdW": -1.28, "HSE06-D3(BJ)": -1.36, "ωB97M-V": -1.44, "spread": "0.41 eV (31%)"}, "vibrations": "calculated", "desorption": {"log10_prefactor_per_second_at_250_C": 17.4, "log10_rate_constant_per_second": {"r²SCAN+rVV10": [3.0, 5.7, 7.6], "rev-vdW-DF2": [6.4, 8.5, 9.9], "optB88-vdW": [3.5, 6.2, 8.0], "HSE06-D3(BJ)": [2.5, 5.4, 7.3], "ωB97M-V": [1.6, 4.6, 6.7], "spread": [4.8, 3.9, 3.2]}}}, "fastest_reaction_by_r²SCAN+rVV10_at_250_C": {"equation": "O–H* + HfCl₄ → O–HfCl₃* + HCl", "sort": "exchange of its Cl with the face's O–H", "lengths_at_its_top_Å": {"O–H, parting": 1.39, "H–Cl, forming": 1.43, "Hf–O, forming": 2.1}, "reaction_energy_with_the_by_product_in_the_gas_eV": {"r²SCAN+rVV10": -0.56, "rev-vdW-DF2": -0.43, "optB88-vdW": -0.59, "HSE06-D3(BJ)": -0.66, "ωB97M-V": -0.67, "spread": "0.24 eV (43%)"}, "desorption_barrier_of_the_by_product_eV": {"r²SCAN+rVV10": 0.5, "rev-vdW-DF2": 0.4, "optB88-vdW": 0.49, "HSE06-D3(BJ)": 0.43, "ωB97M-V": 0.49, "spread": "0.10 eV (20%)"}, "vibrations": "calculated", "log10_prefactor_per_second_at_250_C": 12.5}}}, "inhibitor_on_the_clean_surfaces": {"Mo(110)": {"cell": "1.12 nm², 64 atoms before the gas, 3×3 k-points and 510 eV", "whole_molecule": {"shortest_distances_Å": {"its C to the face's Mo": 2.14}, "its_most_stretched_bond": "C–C, by 17%", "bader_charge_of_the_bound_molecule_e": -1.14, "binding_energy_eV": {"r²SCAN+rVV10": -4.51, "rev-vdW-DF2": -4.14, "optB88-vdW": -4.0, "spread": "0.51 eV (11%)"}, "vibrations": "calculated", "desorption": {"log10_prefactor_per_second_at_250_C": 18.9, "log10_rate_constant_per_second": {"r²SCAN+rVV10": [-34.8, -24.5, -17.6], "rev-vdW-DF2": [-30.3, -20.9, -14.5], "optB88-vdW": [-28.7, -19.6, -13.4], "spread": [6.1, 4.9, 4.2]}}}, "fastest_reaction_by_r²SCAN+rVV10_at_250_C": {"equation": "hexyne → C₆H₉* + H*, by C–H scission", "doubts": ["Some of these results are doubtful; see the notes after them."], "sort": "scission of one of its C–H bonds", "lengths_at_its_top_Å": {"C–H, parting": 1.64}, "bader_charge_of_the_gas's_atoms_at_its_end_e": -1.77, "reaction_energy_eV": {"r²SCAN+rVV10": -4.54, "rev-vdW-DF2": -4.16, "optB88-vdW": -4.0, "spread": "0.54 eV (12%)"}, "vibrations": "calculated", "log10_prefactor_per_second_at_250_C": 13.2, "notes_on_the_results": {"doubts": ["By r²SCAN+rVV10 at 250 °C its H could return within a second, so its rate holds only if that H is carried off.", "Its reaction energy is that of a lower form of the product, to which no way was calculated."]}}}}, "inhibitor_layers": {"Mo(110)": {"form": "a layer of C₆H₉ from hexyne, held by C–Mo bonds (hexyne → C₆H₉* + ½ H₂)", "molecules_in_the_cell": 5, "molecules_per_nm2": 3.3, "height_Å": 4.7, "bonds_to_the_face": {"C–Mo": {"for_each_molecule": 7.2, "mean_Å": 2.26}}, "share_of_the_face_hidden_from_above": 0.96, "widest_opening_from_above_Å": 0.9, "widest_opening_with_one_missing_Å": 2.6, "energy_of_adding_the_first_eV": {"r²SCAN+rVV10": -3.76, "rev-vdW-DF2": -3.53, "optB88-vdW": -3.39, "spread": "0.37 eV (10%)"}, "loss_by_H₂O": {"equation": "C₆H₉* + H₂O → hexyne + OH*", "doubts": ["Some of these results are doubtful; see the notes after them."], "note": "In r²SCAN+rVV10 its top is crossed far faster than this, and the rate is set by the escape of what leaves.", "reaction_energy_with_the_by_product_adsorbed_eV": {"r²SCAN+rVV10": -1.09, "rev-vdW-DF2": -0.93, "optB88-vdW": -1.05, "spread": "0.16 eV (15%)"}, "reaction_energy_with_the_by_product_in_the_gas_eV": {"r²SCAN+rVV10": 1.12, "rev-vdW-DF2": 1.03, "optB88-vdW": 0.85, "spread": "0.27 eV (24%)"}, "vibrations": "calculated", "log10_rate_per_molecule_per_second": {"r²SCAN+rVV10": [-6.2, -2.8, -0.9], "rev-vdW-DF2": [-4.4, -1.8, -0.1], "optB88-vdW": [-2.6, -0.2, 1.2], "spread": [3.6, 2.6, 2.1]}, "notes_on_the_results": {"doubts": ["The layer is crowded, in that its weakest molecule gains 1.1 eV less than a lone one in r²SCAN+rVV10. Any one molecule's loss can relieve that, so a fast loss may only thin the layer."]}}}, "SiO₂": {"form": "a layer of C₆H₁₁ from hexyne, held by C–O bonds, in place of some of the face's H (hexyne + H* → C₆H₁₁*)", "doubts": ["Some of these results are doubtful; see the notes after them."], "molecules_in_the_cell": 5, "molecules_per_nm2": 3.4, "height_Å": 4.4, "bonds_to_the_face": {"C–O": {"for_each_molecule": 1.0, "mean_Å": 1.39}}, "share_of_the_face_hidden_from_above": 0.94, "widest_opening_from_above_Å": 1.2, "widest_opening_with_one_missing_Å": 4.1, "face's_protons_left_in_the_cell": {"O–H": 1}, "energy_of_adding_the_first_eV": {"r²SCAN+rVV10": -1.68, "rev-vdW-DF2": -1.61, "optB88-vdW": -1.79, "HSE06-D3(BJ)": -1.78, "ωB97M-V": -1.64, "spread": "0.18 eV (11%)"}, "notes_on_the_results": {"doubts": ["By r²SCAN+rVV10 this form wouldn't be taken up in 100 s at 100 Pa and then stay for a second, between 100 and 300 °C, so the layer may not form.", "The layer with a hole lies 0.3 eV above the best packing of as many molecules, and one of its face's atoms is 1.6 Å from its place on the clean face. So the hole may be more reactive than a site that was never filled."]}}}, "precursor_on_a_full_layer": {"Mo(110)": {"cell": "1.54 nm², with 163 atoms in the slab and its layer, 2×2 k-points and a cutoff of 510 eV", "whole_molecule": {"shortest_distances_Å": {"its Hf to an inhibitor's H": 2.57}, "height_of_its_Hf_above_the_undisturbed_layer's_highest_heavy_atom_Å": 2.5, "bader_charge_of_the_bound_molecule_e": -0.02, "binding_energy_eV": {"r²SCAN+rVV10": -0.52, "rev-vdW-DF2": -0.43, "optB88-vdW": -0.61, "spread": "0.18 eV (35%)"}, "vibrations": "estimated", "desorption": {"log10_prefactor_per_second_at_250_C": 16.5, "log10_rate_constant_per_second": {"r²SCAN+rVV10": [11.6, 12.5, "at once"], "rev-vdW-DF2": [12.7, "at once", "at once"], "optB88-vdW": [10.5, 11.7, 12.5], "spread": [2.2, null, null]}}}, "reactions": "No attack on the inhibitor was searched, since none of the usual sorts suits it and this precursor. The products of scission of its Hf–Cl bond didn't keep their bonds as DFT relaxed them."}, "SiO₂": "It wasn't calculated, since this layer isn't shown to stay at any of these temperatures, by any of the methods."}, "precursor_on_a_layer_with_one_molecule_missing": {"Mo(110)": {"cell": "1.54 nm², with 148 atoms in the slab and its layer, 2×2 k-points and a cutoff of 510 eV", "not_searched": ["No attack on the inhibitor was searched, since none of the usual sorts suits it and this precursor."], "whole_molecule": {"shortest_distances_Å": {"its Hf to an inhibitor's H": 2.85}, "height_of_its_Hf_above_the_undisturbed_layer's_highest_heavy_atom_Å": 1.7, "bader_charge_of_the_bound_molecule_e": -0.05, "binding_energy_eV": {"r²SCAN+rVV10": -0.54, "rev-vdW-DF2": -0.45, "optB88-vdW": -0.65, "spread": "0.20 eV (37%)"}, "vibrations": "estimated", "desorption": {"log10_prefactor_per_second_at_250_C": 16.5, "log10_rate_constant_per_second": {"r²SCAN+rVV10": [11.3, 12.3, 13.0], "rev-vdW-DF2": [12.5, "at once", "at once"], "optB88-vdW": [10.1, 11.3, 12.1], "spread": [2.4, null, null]}}}, "notes_on_the_results": {"doubts": ["The whole precursor binds more strongly once it has entered between the inhibitors, which is listed as a reaction."]}}, "SiO₂": "It wasn't calculated, since this layer isn't shown to stay at any of these temperatures, by any of the methods."}, "comparison": {"about": "These are calculated steps on ideal slabs, and no forecast of whether or where a film grows, even where the methods agree. A rule that we built on such steps called 22 of 50 published cases of selective deposition rightly (44%), where always saying “no selectivity” gets 25. What follows comes from the same states as the rates above. The precursor's uptake is how often an empty site gains it for at least a second. Where the bound molecule stays that long, every collision is assumed to count, less any that a calculated saddle before that state turns back. Otherwise it's the collisions times the chance of its likeliest reaction that leaves its central atom there. It has a range where a product can fall back or carry that atom off, or where the whole molecule, if it ignored its neighbours, would fill most sites but leaves within a second, as the further step that uses that state up takes a second or no time. Where r²SCAN+rVV10 has a by-product leave within that second, its calculated exit is the further step, and gives no range. By our own criterion the inhibitor stays where a lone molecule takes the layer's form within 100 s at 100 Pa, and then can't return to the gas within a second. A form that loses an H to a metal, or an acidic one to a bare metallic nitride's N or a metal's adsorbed O (whose hop to the metal is assumed), stays instead unless it's over 0.2 eV uphill in free energy, with that H adsorbed or gone as H₂ at 0.1 Pa, and always where we lack the H's energy. The layer is then taken to be complete, unless heat removes one of its molecules, or takes one over the top of a scission on a metal (other than a β hydrogen's), within a second, which may only thin it, and the precursor then has no rate. Nor has it where a form that wouldn't last crosses such a top, or loses one of two fragments other than H, sooner than it returns to the gas. Otherwise, where no form stays the surface is taken to be clean, though a few molecules may still break there, and where only another form does, whose layer wasn't calculated, the precursor has no rate. A layer is full by our own cut-off on what a further molecule gains, and a missing molecule's site is as it was before the inhibitor came. Further bonds, cross-links and reactions of a molecule's leftover ligands are left out, and only a few sorts of loss were searched. A form that has given off a by-product is assumed not to return, though on a hydroxylated oxide it might, by taking a neighbouring OH's proton.", "the_inhibitor's_fate": {"Mo(110)": {"note": "These leave out its decomposition, which has no calculated rate.", "r²SCAN+rVV10": ["stays unless it decomposes", "stays unless it decomposes", "stays unless it decomposes"], "rev-vdW-DF2": ["stays unless it decomposes", "stays unless it decomposes", "stays unless it decomposes"], "optB88-vdW": ["stays unless it decomposes", "stays unless it decomposes", "stays unless it decomposes"]}, "SiO₂": {"r²SCAN+rVV10": ["reacts too slowly to stay", "reacts too slowly to stay", "reacts too slowly to stay"], "rev-vdW-DF2": ["reacts too slowly to stay", "reacts too slowly to stay", "reacts too slowly to stay"], "optB88-vdW": ["reacts too slowly to stay", "reacts too slowly to stay", "reacts too slowly to stay"], "HSE06-D3(BJ)": ["reacts too slowly to stay", "reacts too slowly to stay", "reacts too slowly to stay"], "ωB97M-V": ["reacts too slowly to stay", "reacts too slowly to stay", "reacts too slowly to stay"]}}, "log10_of_the_precursor's_uptake_on_Mo(110)_over_that_on_SiO₂": {"without the inhibitor": {"r²SCAN+rVV10": [0.0, 0.0, 0.0], "rev-vdW-DF2": [0.1, 0.4, 1.0], "optB88-vdW": [0.0, 0.0, 0.1], "spread": [0.1, 0.4, 1.0]}}, "at_250_C": {"the inhibitor": "By r²SCAN+rVV10, on Mo(110) the inhibitor stays unless it decomposes, and on SiO₂ it reacts too slowly to stay. On Mo(110) H₂O removes a better-held molecule of the layer in about 10^3 s (C₆H₉* + H₂O → hexyne + OH*, +1.1 eV), which may only thin it, as it's crowded. What that leaves can differ from the calculated gap. On Mo(110) one more molecule would still lower the free energy, by about 0.7 eV, so a real layer may be denser, and may block better. On Mo(110) no rate is given for the layer's loss by heat.", "without the inhibitor": "By r²SCAN+rVV10, on Mo(110) the precursor binds by 3.2 eV and stays, and is assumed to be taken up at every collision, which is an upper limit, as any barrier on its way in is left out. On SiO₂ the precursor is taken up by reacting (O–H* + HfCl₄ → O–HfCl₃* + HCl), at about 10^4 s⁻¹. Its calculated uptake is within tenfold on the two by all 3 methods. It's over 1 s⁻¹ on both by all 3 methods."}}, "run_times": {"about": "Measured hours of all the calculations that this pair draws on, most of which other records share. A card is a GPU.", "programs": ["dft", "dft", "PET-MAD-S 1.6.0", "simple-dftd3 1.7"], "r²SCAN+rVV10": {"core_hours": 731.52}, "rev-vdW-DF2": {"core_hours": 131.47}, "optB88-vdW": {"core_hours": 127.42}, "HSE06-D3(BJ)": {"core_hours": 0.28, "card_hours": 0.11}, "ωB97M-V": {"core_hours": 0.9, "card_hours": 0.21}, "searches, and other runs": {"core_hours": 287.02, "card_hours": 0.17}}}